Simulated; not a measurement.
{"formula": "BaCr2(SeO3)4", "space_group": "P-1", "property": "electric field gradients and quadrupole couplings", "method": {"name": "r²SCAN+U (U = 1 eV on Cr)", "program": "dft", "known_error": "In our tests on 74 crystals, none a known magnet or with a U, 83 quadrupole couplings lay typically 10% from the measured ones, but small ones can be far off, and in four salts with nearly degenerate d orbitals Fe's Mössbauer splittings were mostly 1.6 to 3 times too large."}, "notes": ["The gradients are for atoms at rest. Vzz is the tensor's principal value of largest size. A coupling is the size of eQVzz/h, for the isotope's tabulated quadrupole moment Q (Stone, IAEA, INDC(NDS)-0833, 2021). A site's number counts its element's sites in the structure's order.", "The gradients are those of the magnetic state, whose order, uneven filling of the orbitals or slight distortion can give a site a gradient or an asymmetry that the structure's symmetry forbids. Where it makes a site's atoms differ, the largest is given. An NQR line leaves out the hyperfine field of that order, which would split it.", "The remaining notes are on the crystal's structure and ground state.", "In our tests on oxides, the gap in r²SCAN with a U missed measured ones by 0.5 eV on average, and was about as often too wide as too narrow.", "r²SCAN+U can choose the wrong magnetic order, or give one to a crystal that really has none."], "structure": {"cell": {"a": 5.223, "b": 6.826, "c": 7.732, "alpha": 85.4, "beta": 90.07, "gamma": 85.8}, "sites": [["Ba", "1a", 0, 0, 0], ["Cr", "1b", 0, 0, 0.5], ["Cr", "1e", 0.5, 0.5, 0], ["Se", "2i", 0.0074, 0.449, 0.2567], ["Se", "2i", 0.4812, 0.2076, 0.6691], ["O", "2i", 0.0262, 0.7119, 0.569], ["O", "2i", 0.1708, 0.6404, 0.9046], ["O", "2i", 0.2363, 0.9339, 0.31], ["O", "2i", 0.2741, 0.0274, 0.6701], ["O", "2i", 0.3124, 0.3809, 0.1982], ["O", "2i", 0.4464, 0.2519, 0.8842]], "relaxed_in": "r²SCAN+U (U = 1 eV on Cr)", "starting_structure": "a guess, made by putting other elements into another crystal's structure, and relaxing or resizing it with learned potentials"}, "values": {"sites": {"Ba": {"Vzz_1e21_V_per_m2": 10.9, "asymmetry": 0.71, "isotope": "137Ba", "quadrupole_coupling_size_MHz": 62.2, "highest_NQR_line_MHz": 33.6}, "Cr1": {"Vzz_1e21_V_per_m2": 1.68, "asymmetry": 0.39, "isotope": "53Cr", "quadrupole_coupling_size_MHz": 6.08, "highest_NQR_line_MHz": 3.12}, "Cr2": {"Vzz_1e21_V_per_m2": -2.56, "asymmetry": 0.25, "isotope": "53Cr", "quadrupole_coupling_size_MHz": 9.28, "highest_NQR_line_MHz": 4.69}, "Se1": {"Vzz_1e21_V_per_m2": -35.2, "asymmetry": 0.14}, "Se2": {"Vzz_1e21_V_per_m2": -33.8, "asymmetry": 0.05}, "O1": {"Vzz_1e21_V_per_m2": 14.7, "asymmetry": 0.15, "Vzz_axis": "towards a neighbouring Se", "isotope": "17O", "quadrupole_coupling_size_MHz": 9.11, "highest_NQR_line_MHz": 2.72}, "O2": {"Vzz_1e21_V_per_m2": 13.4, "asymmetry": 0.38, "Vzz_axis": "towards a neighbouring Se", "isotope": "17O", "quadrupole_coupling_size_MHz": 8.3, "highest_NQR_line_MHz": 2.42}, "O3": {"Vzz_1e21_V_per_m2": 13.9, "asymmetry": 0.35, "Vzz_axis": "towards a neighbouring Se", "isotope": "17O", "quadrupole_coupling_size_MHz": 8.58, "highest_NQR_line_MHz": 2.51}, "O4": {"Vzz_1e21_V_per_m2": 14.0, "asymmetry": 0.25, "Vzz_axis": "towards a neighbouring Se", "isotope": "17O", "quadrupole_coupling_size_MHz": 8.66, "highest_NQR_line_MHz": 2.57}, "O5": {"Vzz_1e21_V_per_m2": 14.1, "asymmetry": 0.2, "Vzz_axis": "towards a neighbouring Se", "isotope": "17O", "quadrupole_coupling_size_MHz": 8.71, "highest_NQR_line_MHz": 2.59}, "O6": {"Vzz_1e21_V_per_m2": 14.0, "asymmetry": 0.25, "Vzz_axis": "towards a neighbouring Se", "isotope": "17O", "quadrupole_coupling_size_MHz": 8.66, "highest_NQR_line_MHz": 2.57}}}, "ground_state": {"method": "r²SCAN+U", "program": "dft", "energy_above_hull_meV_per_atom": 0, "magnetic_order": "antiferromagnetic"}, "notes_on_the_results": {"notes": ["By Löwdin's projections, O1's p orbital along the axis of Vzz holds 1.40 electrons, and the two across it 1.80 each on average; O5's p orbital along the axis of Vzz holds 1.39 electrons, and the two across it 1.78 each on average; O6's p orbital along the axis of Vzz holds 1.39 electrons, and the two across it 1.79 each on average. These counts move charge from anions to cations, so they compare only between sites with like neighbours, and to about 0.03 electron. In our tests such counts followed large changes of a gradient, but not always those of about 10%."]}, "run_times": {"this_property": ["r²SCAN+U single point with electric field gradients (38 atoms, 72 k-points, spin-polarised): 47 s on 16 vCPUs (AMD EPYC).", "r²SCAN+U single point (38 atoms, 72 k-points, spin-polarised): 75 s on 16 vCPUs (AMD EPYC).", "Together these used 33 vCPU-minutes."]}}